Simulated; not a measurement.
{"formula": "C16H14", "space_group": "P2_1", "property": "spin–orbit splittings at the band edges", "method": {"name": "r²SCAN with spin–orbit coupling", "program": "dft", "known_error": "In our tests on 11 semiconductors with no atom heavier than tellurium, r²SCAN's split-off energies were typically 5% under the measured ones (in Carrier and Wei, arXiv:cond-mat/0403409), while its gaps are usually too narrow, and its spin splittings have had only one test against measurement (Sakano et al., arXiv:1205.3005)."}, "notes": ["The bands, and so the gap, were made self-consistent with spin–orbit coupling, with no atom moved.", "Coordinates of k are in the reciprocal axes of the conventional cell.", "The remaining notes are on the crystal's structure and ground state.", "In a crystal of molecules, the gap in r²SCAN+rVV10 was typically 35 to 45% narrower than by G₀W₀ in our tests."], "values": {"r²SCAN_gap_without_the_coupling_eV": 3.11, "r²SCAN_gap_with_the_coupling_eV": 3.11, "valence_top_at": "zone-boundary point k = (0, 0.5, 0)", "conduction_bottom_at": "near k = (0, 0.48, 0.35)", "valence_spin_splitting_meV": 0, "conduction_spin_splitting_meV": 0}, "structure": {"cell": {"a": 8.606, "b": 5.566, "c": 12.041, "beta": 110.83}, "sites": [["C", "2a", 0.0236, 0.0016, 0.1658], ["C", "2a", 0.0658, 0.6925, 0.904], ["C", "2a", 0.0668, 0.309, 0.8128], ["C", "2a", 0.1501, 0.0266, 0.5566], ["C", "2a", 0.1829, 0.0245, 0.4515], ["C", "2a", 0.1974, 0.8331, 0.6344], ["C", "2a", 0.2075, 0.0021, 0.2141], ["C", "2a", 0.2381, 0.6905, 0.95], ["C", "2a", 0.2397, 0.3087, 0.8578], ["C", "2a", 0.2629, 0.8291, 0.4216], ["C", "2a", 0.2776, 0.6381, 0.6061], ["C", "2a", 0.2971, 0.8284, 0.3096], ["C", "2a", 0.2964, 0.1509, 0.1722], ["C", "2a", 0.3098, 0.6354, 0.5012], ["C", "2a", 0.3264, 0.5, 0.9263], ["C", "2a", 0.4098, 0.6807, 0.2923], ["H", "2a", 0.0009, 0.8464, 0.9214], ["H", "2a", 0.0006, 0.1581, 0.7601], ["H", "2a", 0.0863, 0.1795, 0.5764], ["H", "2a", 0.1454, 0.1768, 0.3918], ["H", "2a", 0.1701, 0.8303, 0.7156], ["H", "2a", 0.2388, 0.273, 0.0991], ["H", "2a", 0.3023, 0.8409, 1.004], ["H", "2a", 0.3063, 0.1585, 0.8384], ["H", "2a", 0.3131, 0.4847, 0.6651], ["H", "2a", 0.3695, 0.4793, 0.4804], ["H", "2a", 0.4308, 0.1535, 0.2114], ["H", "2a", 0.4285, 0.68, 0.208], ["H", "2a", 0.4611, 0.5016, 0.961], ["H", "2a", 0.4855, 0.5588, 0.3601]], "relaxed_in": "r²SCAN+rVV10", "starting_structure": "a measured one from the Crystallography Open Database"}, "ground_state": {"method": "r²SCAN+rVV10", "program": "dft", "energy_above_hull_meV_per_atom": 179, "magnetic_order": "none"}, "notes_on_the_results": {"notes": ["Without the coupling, neither edge is a threefold level that lies clear of the other bands, so no split-off energy is given.", "Spins at the valence edge: the band's two branches lie within 1 meV of each other. At the zone-boundary point k = (0, 0.5, 0) the level is fourfold, or nearly, so no one linear coefficient describes it.", "Spins at the conduction edge: the band's two branches lie within 1 meV of each other. At the zone-boundary point k = (0, 0.5, 0.5) the level is fourfold, or nearly, so no one linear coefficient describes it.", "The remaining notes are on the crystal's structure and ground state.", "Its volume ends 6% smaller than in the measured structure from which it began. The calculation leaves out thermal and zero-point expansion."]}, "run_times": {"this_property": ["r²SCAN single point, 2 runs (60 atoms): 9 s (18 k-points) and 18 s (80 k-points) on 16 vCPUs.", "r²SCAN single point with band energies, 4 runs (60 atoms, 18 k-points): from 9 s (bands at 15 k-points) to 19 s (bands at 55 k-points) on 16 vCPUs (AMD EPYC), summing to 55 s.", "r²SCAN+SOC single point with band energies (60 atoms, 18 k-points, with a search for the band edges over many further k-points): 1.9 min on 16 vCPUs (AMD EPYC).", "Together these used 51 vCPU-minutes."]}}